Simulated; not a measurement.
{"conductor": "AuAl2 (fluorite)", "space_group": "Fm-3m (225)", "shape": "a free-standing (110) film", "atoms_in_the_bare_cut's_repeat": "Al10Au5", "nominal_thickness_nm_at_r²SCAN's_lattice": 1.06, "series": ["The (110) films of AuAl2 (fluorite)", "Conductors' bare films of about 1.15 nm in thickness"], "about": "The ballistic conductance counts the channels that are open along the current, with the atoms at rest. It's the most that this perfect periodic structure could pass, with ideal contacts, and isn't a resistivity: a real line conducts far less once it's longer than a mean free path, and roughness can scatter its surface's states most.", "method": "Plane-wave PAW DFT in VASP, in r²SCAN, PBEsol, RPBE and PBEsol+SOC, at 450 eV, with the datasets Al and Au, about 15 Å of vacuum and no dipole correction. The structure is r²SCAN's, and in PBEsol and RPBE it's scaled evenly to that method's own bulk volume, without being relaxed again. PBEsol+SOC adds spin–orbit coupling to PBEsol's converged potential, without further self-consistency. The self-consistent run, which gives the work function, has a Gaussian smearing of 0.06 eV, and k-points that span 60 Å or more. In its fixed potential we took the bands and their slopes at 784 k-points in r²SCAN, on a mesh that is 3 times as fine near the Fermi level. Our own script then continued each level linearly across its cell of that mesh, found the chemical potential at 300 K, and averaged the number of open channels over the electrons' energies. The bulk's values are calculated likewise, along the same direction. The nominal thickness is that of a layer that holds the conductor's atoms at the bulk's mean volume for an atom. The excess energy is at 0 K, over as much of the bulk crystal as its atoms make. 1 fΩ m² is 10⁻¹⁵ Ω m², and one quantum is 77.5 µS.", "structure_found_by": "It's a flat cut through the crystal. It keeps r²SCAN's bulk lattice along its plane, in the shortest repeat. PBEsol relaxed all its atoms, both as cut and from a shaken start with no symmetry. The shaken one ended no lower, to within 6 meV, so r²SCAN then relaxed the other. Longer repeats and other packings weren't searched, so it needn't be the lowest form, and a real film might reconstruct or break up. r²SCAN's relaxation has 0.1 eV of smearing, and k-points that span 40 Å or more. With those it also tried a start with parallel moments and one with mixed signs. No moment of 0.1 μB stayed that lowers the cell by 3 meV, so the final runs start with no spin.", "tests": "Our sums gave free electrons' exact conductance within 1% in one, two and three dimensions, but they can miscount at a node or a small gap, usually upwards, unless the mesh there is very fine. Several metals' bulk conductances are within about 1% of those that a second code, our DFT code, gave by another method, and CoSi's and CuAl2's within 3%. A finer mesh moved most tested bulks' by at most about 1%. In seven films, of Cu, Ru, Mo, NiAl, MoP, CoSi and NbAs, a cutoff of 600 eV, 5 Å more vacuum, denser k-points or a finer mesh for the bands moved r²SCAN's conductance by at most 1.1%, its excess energy by 0.4% and its work function by 0.03 eV (0.7%). ", "lab_check": "The conductance hasn't been checked against measurements. The work functions missed our check, on 24 clean faces of ten elements, in films of 1.5 nm or more, against Derry, Kern and Worth's recommended values (as arXiv:1902.07811 quotes them). On average r²SCAN's were 0.28 eV (5.9%) off, PBEsol's 0.20 eV (4.2%) and RPBE's 0.41 eV (8.7%), mostly too low, where our mark was 5%. Their changes between faces were 38 to 43% off, against a mark of 35%, though about 89% had the right sign.", "results": {"r²SCAN": {"ballistic_conductance_along": {"[1-10]": {"in_quanta_of_2e2_over_h_per_nm_of_width": 9.31, "per_area_of_the_cross_section_per_fOhm_m2": 0.68, "the_bulk's_per_fOhm_m2": 0.712, "over_the_bulk's": 0.954, "quanta_with_the_chemical_potential_shifted_by_eV": {"-0.2": 10.1, "-0.1": 9.94, "+0.1": 8.45, "+0.2": 8.11}, "conductivity_over_the_bulk's_if_all_states_had_one_lifetime": 0.745}, "[001]": {"in_quanta_of_2e2_over_h_per_nm_of_width": 8.79, "per_area_of_the_cross_section_per_fOhm_m2": 0.642, "the_bulk's_per_fOhm_m2": 0.734, "over_the_bulk's": 0.875, "quanta_with_the_chemical_potential_shifted_by_eV": {"-0.2": 9.99, "-0.1": 9.51, "+0.1": 8.28, "+0.2": 7.77}, "conductivity_over_the_bulk's_if_all_states_had_one_lifetime": 0.614}}, "density_of_states_at_the_chemical_potential_per_eV_and_atom_of_the_conductor": 0.381, "the_bulk's_density_of_states": 0.292, "work_function_eV": 4.66, "excess_energy_eV_per_atom": 0.285, "excess_energy_per_nominal_surface_J_m2": 1.35}, "PBEsol": {"lengths_scaled_by": 0.9993, "ballistic_conductance_along": {"[1-10]": {"in_quanta_of_2e2_over_h_per_nm_of_width": 9.47, "per_area_of_the_cross_section_per_fOhm_m2": 0.692, "the_bulk's_per_fOhm_m2": 0.717, "over_the_bulk's": 0.965, "quanta_with_the_chemical_potential_shifted_by_eV": {"-0.2": 10.3, "-0.1": 10.3, "+0.1": 8.63, "+0.2": 8.31}, "conductivity_over_the_bulk's_if_all_states_had_one_lifetime": 0.751}, "[001]": {"in_quanta_of_2e2_over_h_per_nm_of_width": 9.23, "per_area_of_the_cross_section_per_fOhm_m2": 0.674, "the_bulk's_per_fOhm_m2": 0.742, "over_the_bulk's": 0.909, "quanta_with_the_chemical_potential_shifted_by_eV": {"-0.2": 10.1, "-0.1": 9.93, "+0.1": 8.51, "+0.2": 7.94}, "conductivity_over_the_bulk's_if_all_states_had_one_lifetime": 0.637}}, "density_of_states_at_the_chemical_potential_per_eV_and_atom_of_the_conductor": 0.403, "the_bulk's_density_of_states": 0.302, "work_function_eV": 4.64, "excess_energy_eV_per_atom": 0.285, "excess_energy_per_nominal_surface_J_m2": 1.35}, "RPBE": {"lengths_scaled_by": 1.015, "ballistic_conductance_along": {"[1-10]": {"in_quanta_of_2e2_over_h_per_nm_of_width": 9.13, "per_area_of_the_cross_section_per_fOhm_m2": 0.657, "the_bulk's_per_fOhm_m2": 0.698, "over_the_bulk's": 0.94, "quanta_with_the_chemical_potential_shifted_by_eV": {"-0.2": 10.1, "-0.1": 9.97, "+0.1": 8.47, "+0.2": 8.06}, "conductivity_over_the_bulk's_if_all_states_had_one_lifetime": 0.729}, "[001]": {"in_quanta_of_2e2_over_h_per_nm_of_width": 9.36, "per_area_of_the_cross_section_per_fOhm_m2": 0.673, "the_bulk's_per_fOhm_m2": 0.727, "over_the_bulk's": 0.926, "quanta_with_the_chemical_potential_shifted_by_eV": {"-0.2": 9.9, "-0.1": 9.82, "+0.1": 8.52, "+0.2": 7.88}, "conductivity_over_the_bulk's_if_all_states_had_one_lifetime": 0.65}}, "density_of_states_at_the_chemical_potential_per_eV_and_atom_of_the_conductor": 0.423, "the_bulk's_density_of_states": 0.309, "work_function_eV": 4.45, "excess_energy_eV_per_atom": 0.225, "excess_energy_per_nominal_surface_J_m2": 1.03}, "PBEsol+SOC": {"lengths_scaled_by": 0.9993, "ballistic_conductance_along": {"[1-10]": {"in_quanta_of_2e2_over_h_per_nm_of_width": 8.33, "per_area_of_the_cross_section_per_fOhm_m2": 0.608, "the_bulk's_per_fOhm_m2": 0.666, "over_the_bulk's": 0.914, "quanta_with_the_chemical_potential_shifted_by_eV": {"-0.2": 8.68, "-0.1": 9.03, "+0.1": 7.65, "+0.2": 7.45}, "conductivity_over_the_bulk's_if_all_states_had_one_lifetime": 0.688}, "[001]": {"in_quanta_of_2e2_over_h_per_nm_of_width": 6.8, "per_area_of_the_cross_section_per_fOhm_m2": 0.497, "the_bulk's_per_fOhm_m2": 0.661, "over_the_bulk's": 0.751, "quanta_with_the_chemical_potential_shifted_by_eV": {"-0.2": 8.07, "-0.1": 7.92, "+0.1": 6.07, "+0.2": 5.31}, "conductivity_over_the_bulk's_if_all_states_had_one_lifetime": 0.433}}, "density_of_states_at_the_chemical_potential_per_eV_and_atom_of_the_conductor": 0.385, "the_bulk's_density_of_states": 0.302}}, "agreement_on_the_conductance_per_area": {"[1-10]": {"range_across_methods_as_percent_of_their_mean": 13, "it_is": "below the bulk's in every method"}, "[001]": {"range_across_methods_as_percent_of_their_mean": 29, "it_is": "below the bulk's in every method"}}, "inside_the_film": {"about": "In r²SCAN. The shares of the conductance along [1-10] weigh each state by its projections on the atoms' spheres, which favour d orbitals.", "layers": 5, "spacings_of_the_top_layers_in_the_bulk_and_here_A": [[2.123, 2.107], [2.123, 2.11], [2.123, 2.11]], "percent_of_the_conductance_by_layer_from_the_top": [["Al2Au", 22.6], ["Al2Au", 17.8], ["Al2Au", 19.2], ["Al2Au", 17.8], ["Al2Au", 22.6]]}, "structure_in_r²SCAN": {"repeat_A": [[4.2457, 0.0, 0.0], [0.0, 6.0043, 0.0]], "currents'_directions": {"[1-10]": [1.0, 0.0, 0.0], "[001]": [0.0, 1.0, 0.0]}, "atoms_A": [["Au", 2.123, 3.002, 7.561], ["Al", 0.0, 4.508, 7.519], ["Al", 0.0, 1.496, 7.519], ["Au", 0.0, 6.004, 9.661], ["Al", 2.123, 1.485, 9.63], ["Al", 2.123, 4.519, 9.63], ["Au", 2.123, 3.002, 11.75], ["Al", 0.0, 4.475, 11.75], ["Al", 0.0, 1.529, 11.75], ["Au", 0.0, 6.004, 13.839], ["Al", 2.123, 1.485, 13.87], ["Al", 2.123, 4.519, 13.87], ["Au", 2.123, 3.002, 15.939], ["Al", 0.0, 4.508, 15.981], ["Al", 0.0, 1.496, 15.981]]}, "run_times": ["r²SCAN relaxation of a bulk crystal, in VASP, 2 runs (3 atoms): 28 to 55 s each on 16 vCPUs (AMD EPYC, Intel Xeon).", "r²SCAN bands of a bulk crystal, in VASP (3 atoms): 250 s on 32 vCPUs (AMD EPYC).", "PBEsol relaxation of a bulk crystal, in VASP, 2 runs (3 atoms): 12 to 22 s each on 16 vCPUs (AMD EPYC, Intel Xeon).", "PBEsol bands of a bulk crystal, in VASP (3 atoms): 193 s on 32 vCPUs (AMD EPYC).", "RPBE relaxation of a bulk crystal, in VASP, 2 runs (3 atoms): 10 to 20 s each on 16 vCPUs (Intel Xeon).", "RPBE bands of a bulk crystal, in VASP (3 atoms): 157 s on 32 vCPUs (AMD EPYC).", "PBEsol bands with spin–orbit coupling of a bulk crystal, in VASP (3 atoms): 761 s on 32 vCPUs (Intel Xeon).", "PBEsol relaxation of a film, in VASP, 2 runs (15 atoms): 133 to 251 s each on 16 vCPUs (AMD EPYC).", "r²SCAN relaxation of a film, in VASP (15 atoms): 658 s on 16 vCPUs (AMD EPYC).", "r²SCAN single point of a film, in VASP, 2 runs (15 atoms): 778 to 1,029 s each on 16 vCPUs (AMD EPYC).", "r²SCAN bands of a film, in VASP (15 atoms): 8,718 s on 16 vCPUs (AMD EPYC).", "r²SCAN single point of a bulk crystal, in VASP (3 atoms): 153 s on 16 vCPUs (AMD EPYC).", "PBEsol bands of a film, in VASP (15 atoms): 3,436 s on 16 vCPUs (AMD EPYC).", "PBEsol single point of a bulk crystal, in VASP (3 atoms): 56 s on 16 vCPUs (AMD EPYC).", "RPBE bands of a film, in VASP (15 atoms): 3,498 s on 16 vCPUs (AMD EPYC).", "RPBE single point of a bulk crystal, in VASP (3 atoms): 65 s on 16 vCPUs (AMD EPYC).", "PBEsol bands with spin–orbit coupling of a film, in VASP (15 atoms): 9,789 s on 16 vCPUs (AMD EPYC)."]}